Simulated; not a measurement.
{"material": "amorphous Hf₇₅Lu₂₅ oxide", "nominal_atomic_percent": {"Hf": 26.09, "Lu": 8.7, "O": 65.22}, "how_its_cells_were_made": "The learned potential PET-MAD-S 1.6 cooled 6 melts of about 100 atoms (starting temperature 4200 to 4500 K) at 93 to 300 K/ps, with its pressure corrected to DFT's, to 45% of their starting temperature, and then to 300 K in a few ps. VASP, in r²SCAN+rVV10 without spin, then relaxed each glass's atoms and volume at 0 K. Springs kept the hot anions from pairing. So fast a quench leaves more disorder than a real glass has, and the composition may really crystallise or unmix.", "cell": "Number 3 of 6. One cell's values scatter about the glass's.", "atoms_in_the_cell": {"Hf": 26, "Lu": 8, "O": 64}, "structure": {"method": "A learned potential's quench, last relaxed in r²SCAN+rVV10 by our DFT code.", "cubic_cell_side_angstrom": 10.816, "positions_angstrom": {"Hf": [[6.99, 3.37, 8.39], [8.79, 1.63, 2.24], [3.53, 0.97, 1.85], [7.12, 6.43, 7.56], [3.95, 2.67, 4.61], [3.76, 8.17, 7.66], [8.46, 6.1, 10.48], [9.56, 4.73, 2.3], [1.9, 0.11, 9.6], [4.56, 0.43, 7.69], [0.59, 10.42, 2.19], [4.1, 9.69, 3.91], [4.84, 8.96, 0.18], [10.76, 3.37, 10.15], [6.62, 0.61, 10.37], [2.33, 4.56, 1.84], [4.86, 5.85, 10.15], [6.76, 1.45, 5.15], [6.83, 7.09, 2.56], [0.32, 2.75, 4.52], [10.43, 8.27, 7.72], [9.0, 9.25, 0.12], [9.68, 3.86, 7.04], [4.18, 6.34, 4.5], [9.34, 6.83, 4.94], [6.61, 8.73, 5.73]], "Lu": [[1.7, 5.57, 7.18], [3.64, 3.17, 9.86], [5.89, 3.62, 1.66], [9.78, 0.71, 8.12], [1.3, 7.43, 2.97], [6.76, 4.62, 5.0], [1.5, 7.78, 10.42], [9.45, 10.28, 4.77]], "O": [[2.89, 9.96, 7.93], [7.38, 10.57, 6.13], [8.31, 7.58, 1.14], [5.69, 8.38, 3.79], [5.79, 8.07, 7.55], [1.78, 3.56, 0.07], [4.7, 1.63, 0.36], [2.6, 5.58, 3.57], [7.87, 0.6, 3.72], [2.78, 9.45, 10.75], [5.39, 7.2, 1.01], [4.42, 4.47, 5.27], [4.55, 9.97, 1.86], [6.87, 9.63, 0.46], [10.55, 0.99, 3.47], [5.84, 3.94, 9.96], [8.39, 10.72, 9.57], [8.38, 5.07, 8.65], [8.1, 5.8, 3.57], [1.76, 0.8, 0.82], [3.94, 7.59, 9.59], [5.58, 5.58, 3.14], [3.45, 5.05, 8.87], [6.28, 6.67, 5.56], [6.1, 4.75, 7.32], [7.57, 2.86, 6.32], [9.52, 10.8, 1.31], [7.18, 1.87, 1.05], [10.18, 5.28, 0.3], [3.19, 1.5, 8.66], [3.36, 6.76, 6.37], [4.64, 0.85, 3.78], [1.97, 6.44, 1.14], [8.96, 2.67, 8.72], [0.37, 4.36, 5.78], [4.66, 9.7, 5.98], [0.26, 4.46, 8.42], [7.6, 5.0, 1.2], [0.23, 8.72, 1.06], [4.95, 1.72, 6.17], [8.23, 8.43, 4.31], [3.52, 2.91, 2.58], [10.51, 6.21, 3.39], [6.14, 1.55, 8.58], [8.45, 7.87, 6.83], [4.15, 4.65, 0.81], [2.12, 2.19, 5.02], [6.64, 6.63, 9.56], [2.38, 10.51, 3.11], [8.58, 5.34, 6.11], [10.09, 1.99, 6.22], [3.03, 8.04, 4.05], [9.45, 7.73, 9.53], [5.17, 10.21, 9.4], [6.15, 2.92, 3.79], [9.05, 3.23, 3.58], [0.28, 9.74, 9.23], [0.12, 7.03, 6.2], [9.71, 2.92, 0.99], [0.5, 1.59, 9.3], [10.26, 9.95, 6.71], [0.66, 3.82, 2.77], [1.5, 7.44, 8.29], [0.07, 9.12, 3.69]]}}, "density": {"method": "The volume that VASP's r²SCAN+rVV10 gave after the learned potential's quench.", "known_error": "It was 4% from the measured density (root mean square) in 45 oxide glasses and dense films.", "g_per_cm3": 9.27}, "thermal_conductivity": {"method": "Calculated by the harmonic theory of Allen and Feldman, in r²SCAN+rVV10 without spin, by our plane-wave PAW DFT code. That relaxed the cell's atoms again at its volume, to 0.003 eV/Å, and found its force constants by perturbation theory, at 500 eV and Γ. They were interpolated to 4×4×4 wavevectors, with the long-ranged forces of the Born charges. A mode's diffusivity sums its couplings to the others by the heat flux, and we gave that sum's delta function a Gaussian's standard deviation of 1.1 meV, which is four spacings of the lower half of the modes. The modes have Bose–Einstein statistics, and the structure is frozen at every temperature. Anharmonicity, the long free paths of sound waves, any electrons' heat and a film's interfaces are left out.", "known_error": "It usually reads low, and it failed its check on films. For about 55 bulk oxide glasses at room temperature, it gave a median 0.8 of the measured value, and 0.65 to 1.1 for eight in ten. About a quarter of those were measured as diffusivities, which we multiplied by our own heat capacities. For 19 oxide and nitride films the median was 0.8 too, but that range was 0.5 to 1.6, and it predicted the changes between one laboratory's films no better than assuming none. In–Zn and In–Ga–Zn oxides read 0.45 to 0.75, and no oxide of Hf or Zr could be checked. Other temperatures are nearly unchecked, and the cold values can be much lower still, as Si₃N₄'s was at 100 K.", "at_300_k_w_per_m_k": 0.794, "along_x_y_and_z_at_300_k_w_per_m_k": [0.723, 0.856, 0.801], "by_temperature_w_per_m_k": {"100 K": 0.401, "150 K": 0.546, "200 K": 0.656, "250 K": 0.736, "300 K": 0.794, "400 K": 0.865, "500 K": 0.904, "600 K": 0.927}}, "dielectric_response": {"method": "Perturbation theory in r²SCAN+rVV10 by our DFT code, on a shifted 2×2×2 mesh, with the ions' part from the harmonic modes at Γ. One soft mode can dominate that part in a cell.", "known_error": "These weren't themselves checked against measurements. In 356 oxide cells both constants were a median 2% above those of a method in VASP, whose static constant erred by about 25% against measured oxides. That one was 1.6 to 1.8 times too high for five of nine films with much La or Zr, and only 0.4 to 0.6 of the four highest measured constants, those of Nb₂O₅, SrTa₂O₆, LaLuO₃ and a bismuth borate.", "electronic_dielectric_constant": 4.2, "static_dielectric_constant": 20.4, "mean_born_charges_e": {"Hf": 4.95, "Lu": 3.75, "O": -2.48}}, "notes_on_the_results": {"remarks": ["2 of the 6 melts showed Bragg peaks at first, and ended amorphous only when cooled again, faster."]}, "run_times": ["r²SCAN+rVV10 relaxation, perturbation theory with a field and Allen–Feldman sums in our DFT code (98 atoms): 892 s on 16 vCPUs (AMD EPYC)."]}